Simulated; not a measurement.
{"material": "amorphous SiO₂/largely crystalline HfO₂ with an oxide layer of 75% Lu and 25% Be", "family": "dipole layers between amorphous silica and largely crystalline hafnia", "design": {"dopant": "Lu", "codopant": "Be", "share": 25}, "added_cations_1e14_per_cm2": {"Be": 1.81, "Lu": 5.44}, "method": "Learned potentials made this structure. NEP89 quenched the two films, and PET-MAD relaxed them, and then, with every mass set to 25 u, melted the middle of the stack at 5000 K, held it at 3200 K for 4.5 ps, cooled it to 1400 K in 9 ps and then to 100 K, and relaxed it. r²SCAN at 500 eV (PAW, Γ point, dipole correction) then relaxed it for up to 12 steps, towards 0.12 eV/Å. Atoms tagged 0 stayed where the potentials put them, and those tagged 2 moved as one body. The undoped stacks' and crystalline oxides' values were calculated beforehand in the DFT code, with the same PAW files. A threshold shift is the vacuum step of a blank, which is the same stack with a layer of HfO₂, less this stack's.", "check_against_measurements": "This method missed its check: for six elements, differences between mean shifts were 0.32 V off, where 0.25 was allowed and predicting no change gives 0.44. That supports a large change's direction, and not its size. The other quantities are unchecked. No measured shift was compared for Be. No measured shift was compared for Lu.", "limits": "There is no silicon channel, gate metal or fixed charge, and the layer was put at the interface by hand. The potentials have no explicit long-range electrostatics. PET-MAD's energies favour large dipoles more than r²SCAN's do, so it probably exaggerates differences between layers. The slab's free faces can set its gap. The melt's height is fixed by an assumed volume for each oxide, which the added thickness mostly repeats.", "note": "This is one small glass. Its step scatters from glass to glass by 0.6 to 1.2 V, depending on the layer, so only the mean of many is a prediction. A state's shares are as the DFT code divides it among the atoms, and another division would give other shares.", "zero_of_the_shifts": "The blank only adds HfO₂ to HfO₂, which should shift nothing, yet its vacuum step lies 0.26 ± 0.05 V from that of the stack with no layer, for an unknown cause. So the zero of these shifts is unsure by about that much, and those from the blank were mostly more negative than the measured ones. This layer's mean shift is negative from the blank and positive from the stack with no layer, so the calculation doesn't show which way it moves a threshold.", "threshold_shift_of_all_cells_V": {"mean": -0.246, "standard_error": 0.077, "cells": 128, "mean_from_the_stack_with_no_layer": 0.019}, "r2SCAN": {"vacuum_step_hafnia_less_silica_eV": -1.306, "slab_gap_eV": 4.366, "highest_filled_state_shares": {"Si": 0.0, "O": 0.95, "Hf": 0.05, "Lu": 0.0, "Be": 0.0}, "lowest_empty_state_shares": {"Si": 0.0, "O": 0.4, "Hf": 0.58, "Lu": 0.02, "Be": 0.0}, "threshold_shift_V": -0.559, "largest_force_left_eV_per_angstrom": 0.114, "dopants": {"Be": {"effective_coordination_number": 3.44, "oxygen_bond_angstrom": 1.586, "share_of_its_oxygens_on_Si": 0.14, "share_of_its_oxygens_on_Hf": 1.0}, "Lu": {"effective_coordination_number": 5.49, "oxygen_bond_angstrom": 2.23, "share_of_its_oxygens_on_Si": 0.37, "share_of_its_oxygens_on_Hf": 0.83}}, "Si_O_Si_bridges": 40, "oxygens_on_one_Si": 16, "O_O_bonds": 0}, "structure_from_the_learned_potentials": {"cell_angstrom": [10.5, 10.5, 29.0], "elements": "Si O O O O Si O Si O O O O O O O O Si O O O O Si Si O Si Si Si Si O O O O O O O O O Si O O O Si Si O O O Si O Si Si Si Si O O Si O O O O O O O Si Si O O Si Si O Si O O O O O O O Hf O O O O O O Hf Hf Hf Hf Hf Hf Hf O O Hf Hf Hf Hf Hf Hf Hf Hf Hf Hf O O O O O Hf O O O Hf O O Hf O O O O O O O O O O O O O Hf O O Hf O O O O O Hf O O O O O O Lu Be O O O O O Be Lu Lu O O Lu Lu O O Lu O", "tags": "0000011001100101111111111000100010000001101111100111010010010100111111102211121211121211122221211111122122122111212211122212221222112222111221121111111111111111111", "positions_angstrom": [[9.438, 1.567, 7.56], [3.667, 6.087, 7.72], [10.252, 8.343, 5.94], [7.912, 2.169, 7.713], [0.241, 3.894, 8.841], [9.36, 9.613, 11.949], [5.248, 0.683, 16.601], [0.986, 3.529, 7.468], [6.335, 0.138, 7.474], [6.225, 6.102, 12.067], [5.404, 0.645, 11.709], [3.45, 8.221, 9.243], [4.907, 9.695, 5.583], [1.496, 2.126, 10.859], [9.073, 8.654, 8.439], [2.327, 4.108, 12.412], [1.643, 5.6, 12.096], [6.274, 3.059, 12.069], [1.148, 5.636, 10.554], [0.348, 5.682, 13.062], [6.035, 9.891, 13.868], [6.102, 7.194, 10.902], [6.342, 3.275, 13.686], [1.126, 0.911, 19.425], [10.248, 4.992, 9.937], [6.342, 1.71, 7.83], [2.511, 9.424, 8.653], [1.383, 8.343, 6.143], [7.785, 9.993, 11.785], [2.467, 2.821, 7.59], [5.47, 8.047, 7.523], [5.261, 2.635, 7.014], [5.067, 7.086, 14.47], [9.355, 0.16, 6.779], [1.267, 4.969, 6.794], [10.402, 2.577, 6.704], [9.43, 6.233, 9.18], [3.481, 10.419, 5.994], [10.253, 1.352, 8.954], [1.77, 10.285, 9.777], [5.217, 6.484, 9.765], [2.72, 5.62, 6.473], [4.325, 0.598, 17.973], [7.603, 7.233, 13.964], [6.066, 1.94, 9.459], [5.543, 8.553, 11.608], [2.7, 2.653, 11.783], [7.583, 8.795, 6.194], [6.082, 9.27, 6.659], [5.507, 2.094, 10.961], [6.255, 9.864, 12.259], [8.963, 7.673, 9.7], [2.229, 6.995, 5.709], [10.224, 0.328, 11.362], [9.071, 9.065, 6.85], [2.196, 9.582, 5.424], [2.977, 1.78, 13.172], [1.453, 8.596, 7.749], [3.56, 4.339, 5.806], [7.433, 7.6, 10.144], [3.37, 10.364, 7.635], [9.709, 8.286, 11.027], [4.518, 7.212, 8.532], [3.714, 2.834, 6.493], [6.09, 4.823, 14.206], [9.35, 4.341, 11.083], [1.891, 2.177, 18.781], [6.263, 6.39, 13.659], [8.26, 0.285, 15.647], [0.667, 0.907, 10.203], [4.013, 2.694, 10.863], [3.457, 1.497, 5.564], [0.345, 9.716, 21.549], [3.85, 1.942, 21.757], [8.947, 3.063, 19.837], [3.526, 4.484, 17.513], [4.162, 7.403, 17.425], [7.348, 0.47, 23.138], [5.562, 3.218, 19.926], [7.344, 9.716, 21.551], [6.801, 6.874, 16.766], [9.409, 7.894, 19.704], [1.787, 8.34, 19.822], [5.596, 6.876, 23.569], [7.016, 10.318, 19.476], [3.848, 0.468, 23.137], [2.891, 7.432, 14.412], [7.152, 1.958, 16.148], [10.224, 9.931, 15.526], [2.096, 8.307, 22.034], [9.097, 3.06, 22.053], [9.095, 4.434, 23.523], [2.098, 1.62, 23.573], [7.204, 3.818, 18.938], [5.597, 8.306, 22.033], [0.164, 9.567, 19.394], [9.556, 1.69, 18.488], [1.526, 2.444, 14.554], [7.352, 7.07, 18.608], [4.031, 4.495, 19.406], [3.789, 7.917, 19.286], [7.346, 5.726, 23.148], [3.846, 5.727, 23.148], [3.514, 9.658, 17.998], [9.096, 6.875, 23.569], [5.595, 9.681, 23.5], [9.023, 0.201, 19.828], [2.094, 4.434, 23.522], [5.598, 3.058, 22.054], [2.407, 3.233, 19.898], [5.194, 0.577, 19.306], [1.295, 3.971, 15.794], [0.346, 5.726, 23.147], [3.175, 1.742, 17.887], [3.845, 4.466, 21.568], [0.347, 0.47, 23.137], [9.33, 5.222, 15.14], [5.731, 8.273, 19.877], [3.661, 9.141, 15.324], [0.346, 4.468, 21.567], [5.596, 4.435, 23.522], [7.347, 4.468, 21.567], [2.866, 6.133, 19.633], [0.347, 1.945, 21.758], [9.099, 9.679, 23.502], [2.095, 6.876, 23.567], [8.984, 2.773, 16.802], [3.847, 7.19, 21.752], [0.346, 7.189, 21.75], [9.097, 8.305, 22.034], [0.019, 2.456, 13.474], [8.651, 5.413, 18.433], [2.098, 3.059, 22.054], [9.098, 1.618, 23.575], [7.346, 7.189, 21.751], [7.349, 1.944, 21.759], [0.952, 5.733, 17.624], [7.312, 9.081, 17.998], [10.048, 4.532, 16.79], [5.6, 1.619, 23.576], [2.098, 9.681, 23.502], [9.2, 8.258, 15.984], [6.445, 3.714, 17.057], [3.842, 9.715, 21.549], [1.113, 8.221, 14.904], [9.801, 7.146, 14.276], [2.232, 5.054, 16.674], [0.664, 2.918, 18.032], [5.448, 2.326, 14.642], [2.976, 5.89, 15.541], [9.686, 9.333, 13.49], [5.891, 5.61, 18.983], [3.77, 8.743, 16.774], [9.348, 4.058, 13.157], [5.085, 5.568, 16.398], [1.35, 0.71, 15.36], [7.803, 2.894, 14.253], [4.33, 0.487, 14.534], [0.607, 6.168, 19.641], [10.299, 10.299, 17.546], [7.432, 1.539, 18.275], [7.192, 8.756, 15.688], [2.662, 6.764, 12.539]]}, "structure_after_r2SCAN": {"cell_angstrom": [10.5, 10.5, 29.0], "elements": "Si O O O O Si O Si O O O O O O O O Si O O O O Si Si O Si Si Si Si O O O O O O O O O Si O O O Si Si O O O Si O Si Si Si Si O O Si O O O O O O O Si Si O O Si Si O Si O O O O O O O Hf O O O O O O Hf Hf Hf Hf Hf Hf Hf O O Hf Hf Hf Hf Hf Hf Hf Hf Hf Hf O O O O O Hf O O O Hf O O Hf O O O O O O O O O O O O O Hf O O Hf O O O O O Hf O O O O O O Lu Be O O O O O Be Lu Lu O O Lu Lu O O Lu O", "tags": "0000011001100101111111111000100010000001101111100111010010010100111111102211121211121211122221211111122122122111212211122212221222112222111221121111111111111111111", "positions_angstrom": [[9.438, 1.567, 7.56], [3.667, 6.087, 7.72], [10.252, 8.343, 5.94], [7.912, 2.169, 7.713], [0.241, 3.894, 8.841], [9.352, 9.555, 11.913], [5.331, 0.454, 16.511], [0.986, 3.529, 7.468], [6.335, 0.138, 7.474], [6.228, 5.99, 11.999], [5.387, 0.544, 11.664], [3.45, 8.221, 9.243], [4.907, 9.695, 5.583], [1.46, 2.112, 10.842], [9.073, 8.654, 8.439], [2.416, 4.052, 12.328], [1.692, 5.52, 12.042], [6.251, 2.957, 12.03], [1.147, 5.61, 10.526], [0.416, 5.528, 13.037], [6.051, 9.794, 13.827], [6.1, 7.118, 10.868], [6.345, 3.131, 13.644], [1.253, 0.668, 19.313], [10.241, 4.991, 9.921], [6.342, 1.71, 7.83], [2.511, 9.424, 8.653], [1.383, 8.343, 6.143], [7.778, 9.93, 11.746], [2.467, 2.821, 7.59], [5.47, 8.047, 7.523], [5.261, 2.635, 7.014], [5.102, 6.95, 14.399], [9.355, 0.16, 6.779], [1.267, 4.969, 6.794], [10.402, 2.577, 6.704], [9.43, 6.233, 9.18], [3.481, 10.419, 5.994], [10.253, 1.352, 8.954], [1.77, 10.274, 9.782], [5.205, 6.429, 9.733], [2.72, 5.62, 6.473], [4.414, 0.379, 17.891], [7.634, 7.106, 13.871], [6.095, 1.884, 9.45], [5.533, 8.461, 11.59], [2.72, 2.586, 11.712], [7.583, 8.795, 6.194], [6.082, 9.27, 6.659], [5.494, 1.997, 10.928], [6.253, 9.775, 12.219], [8.944, 7.658, 9.681], [2.229, 6.995, 5.709], [10.203, 0.28, 11.335], [9.071, 9.065, 6.85], [2.196, 9.582, 5.424], [3.003, 1.69, 13.078], [1.453, 8.596, 7.749], [3.56, 4.339, 5.806], [7.412, 7.572, 10.106], [3.37, 10.364, 7.635], [9.706, 8.23, 11.007], [4.518, 7.212, 8.532], [3.714, 2.834, 6.493], [6.138, 4.69, 14.146], [9.327, 4.33, 11.049], [1.974, 1.945, 18.653], [6.294, 6.258, 13.588], [8.336, 0.129, 15.584], [0.652, 0.881, 10.196], [4.005, 2.579, 10.758], [3.457, 1.497, 5.564], [0.441, 9.458, 21.414], [3.945, 1.684, 21.622], [9.042, 2.839, 19.72], [3.56, 4.274, 17.389], [4.208, 7.199, 17.311], [7.444, 0.212, 23.003], [5.656, 2.987, 19.799], [7.44, 9.458, 21.416], [6.853, 6.688, 16.652], [9.498, 7.67, 19.597], [1.868, 8.098, 19.694], [5.692, 6.619, 23.434], [7.124, 10.117, 19.373], [3.943, 0.211, 23.002], [2.929, 7.278, 14.359], [7.194, 1.768, 16.056], [10.308, 9.764, 15.435], [2.192, 8.05, 21.899], [9.193, 2.803, 21.918], [9.191, 4.177, 23.388], [2.194, 1.362, 23.438], [7.295, 3.597, 18.824], [5.693, 8.049, 21.898], [0.254, 9.348, 19.275], [9.639, 1.473, 18.349], [1.553, 2.289, 14.461], [7.404, 6.858, 18.484], [4.112, 4.253, 19.271], [3.864, 7.685, 19.181], [7.442, 5.469, 23.013], [3.942, 5.469, 23.013], [3.59, 9.453, 17.93], [9.192, 6.618, 23.434], [5.691, 9.423, 23.366], [9.127, -0.007, 19.706], [2.19, 4.177, 23.387], [5.694, 2.801, 21.919], [2.488, 2.999, 19.772], [5.294, 0.359, 19.214], [1.304, 3.804, 15.684], [0.442, 5.468, 23.012], [3.281, 1.537, 17.771], [3.94, 4.209, 21.434], [0.443, 0.212, 23.002], [9.326, 5.078, 15.048], [5.814, 8.025, 19.75], [3.687, 8.982, 15.269], [0.441, 4.21, 21.432], [5.692, 4.177, 23.387], [7.443, 4.211, 21.432], [2.949, 5.891, 19.516], [0.443, 1.687, 21.623], [9.195, 9.422, 23.367], [2.191, 6.618, 23.432], [9.019, 2.622, 16.722], [3.943, 6.932, 21.617], [0.441, 6.932, 21.615], [9.193, 8.048, 21.899], [0.024, 2.307, 13.42], [8.714, 5.209, 18.308], [2.194, 2.801, 21.919], [9.193, 1.361, 23.44], [7.442, 6.932, 21.616], [7.444, 1.687, 21.624], [1.01, 5.546, 17.499], [7.392, 8.885, 17.901], [10.063, 4.375, 16.682], [5.695, 1.361, 23.441], [2.194, 9.424, 23.367], [9.251, 8.101, 15.898], [6.484, 3.514, 16.961], [3.938, 9.457, 21.414], [1.143, 8.082, 14.813], [9.828, 7.012, 14.176], [2.266, 4.857, 16.553], [0.75, 2.682, 17.899], [5.444, 2.188, 14.593], [3.009, 5.695, 15.422], [9.69, 9.233, 13.439], [5.949, 5.393, 18.861], [3.816, 8.551, 16.699], [9.365, 3.922, 13.096], [5.131, 5.374, 16.303], [1.458, 0.54, 15.247], [7.812, 2.726, 14.172], [4.306, 0.342, 14.475], [0.697, 5.942, 19.519], [10.404, 10.11, 17.436], [7.514, 1.334, 18.168], [7.238, 8.617, 15.62], [2.7, 6.698, 12.465]]}, "run_times": ["melt and quench of 2 cells with the learned potential PET-MAD, 64 runs (163 atoms): 2,660 to 5,688 s each on 4 vCPUs (AMD EPYC, Intel Xeon).", "r²SCAN relaxation, 128 runs (163 atoms): 134 to 571 s each on 16 vCPUs (AMD EPYC, Intel Xeon).", "HSE06 single point, 4 runs (163 atoms): 427 to 854 s each on 16 vCPUs (AMD EPYC, Intel Xeon)."]}